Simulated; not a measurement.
{"formula": "AgVOF4", "space_group": "P2_1/c", "property": "lattice thermal conductivity", "of": {"temperature_K": 600}, "method": {"name": "the phonons' Boltzmann equation with three-phonon, four-phonon and isotope scattering, and wave-like tunnelling between branches, on forces from r²SCAN", "program": "The DFT code, phono3py 4.13 and FourPhonon 1.3, with our own scripts for the force constants", "known_error": "In our tests near 300 K, some in PBEsol, crystals that were too anharmonic for this method or had imaginary modes came out at 0.3 to 4 times the measured value."}, "notes": ["The crystal is taken as perfectly ordered, and any mixing of its elements on one kind of site, as in a solid solution, would usually lower the conductivity, and greatly if their masses differ widely.", "An element's sites are numbered in the order in which the structure lists them.", "Wavevectors q are in the reciprocal axes of the conventional cell.", "The remaining notes are on the crystal's structure and ground state.", "r²SCAN puts Cu's and Ag's filled d levels too high, so such a compound's gap is typically 1 to 2 eV too narrow, and can close."], "caution": "Some of these results are doubtful; see the notes after them.", "values": {"conductivity_W_per_m_K": null}, "structure": {"cell": {"a": 5.439, "b": 4.912, "c": 13.811, "beta": 98.48}, "sites": [["Ag", "4e", 0.1739, -0.0317, 0.4159], ["V", "4e", 0.3412, -0.0018, 0.1419], ["O", "4e", 0.1693, 0.7036, 0.5712], ["F", "4e", 0.1163, 0.2126, 0.1878], ["F", "4e", 0.3894, 0.2217, 0.5599], ["F", "4e", 0.3507, 0.1094, 0.8717], ["F", "4e", 0.3809, 0.6748, 0.7592]], "relaxed_in": "r²SCAN", "starting_structure": "a calculated one from the Materials Project"}, "ground_state": {"method": "r²SCAN", "program": "dft", "energy_above_hull_meV_per_atom": 0, "magnetic_order": "none"}, "notes_on_the_results": {"notes": ["The conductivity isn't settled, since at 600 K the calculated widths of its phonons are on average 33.8% of their frequencies, counting none as over 100%, and we trust this perturbation theory only up to 8%. Without four-phonon scattering, whose calculated rates are unsure once they are so high, the mean width would be 16.3%. The fitted force constants give no imaginary phonon.", "The solution itself came to 0.68 W/(m K), as a mean over directions. That and the figures below may be far off, and count as no values. In our tests, crystals that were too anharmonic mostly came out at 0.4 to 0.9 times their measured conductivities, but CuI at 4 times. The force constants were fitted to the forces in 70 randomly displaced supercells, with Born charges found by perturbation theory with r²SCAN.", "By direction, the solution came to 0.65 W/(m K) along a, 0.70 along b and 0.68 along c.", "The heat capacity is 2.98 MJ/(m³ K). In displacements as large as classical thermal motion's, the cubic forces are 24% of the harmonic ones. The strongest bonds set that figure, which says little of a loosely held atom. Over all the modes, most of which carry little heat, the phonons' widths are on average 33.8% of their frequencies, and would be 16.3% without four-phonon scattering. Four-phonon collisions make 49% of the scattering of those that carry the heat.", "Half of the heat is carried by phonons below 66 cm⁻¹, and nine tenths below 670, in a spectrum that reaches 1009 and whose widest gap runs from 718 to 977. Half is carried by free paths of over 0.20 nm, in modes that hold 3.7% of the heat capacity. Half is carried by phonons that are faster than 1.2 km/s, and half by those that live longer than 0.18 ps. These medians follow whichever modes still carry the heat, so more scattering can raise them.", "By frequency, in steps of 100 cm⁻¹ from zero, the shares of the heat are 58, 12, 7, 3, 1, 1 and 14%, with 4% above 700. By branch, counted from the lowest at each wavevector, the first 6 carry 13, 15, 6, 4, 4 and 2%, and the other 78 together 57%.", "These are the 8 modes with the largest shares of the heat on this mesh of 189 wavevectors, each with its number of equivalent wavevectors, its frequency, speed and lifetime, and their joint share: branch 2 at q = (1/7, 1/9, 0), ×4, 18 cm⁻¹, 1.4 km/s, 2.0 ps, 2.3%; branch 3 at q = (0, 1/9, 0), ×2, 24 cm⁻¹, 2.9 km/s, 0.91 ps, 2.2%; branch 2 at q = (0, 1/9, 1/3), ×4, 17 cm⁻¹, 1.7 km/s, 1.4 ps, 2.2%; branch 1 at q = (1/7, 0, 0), ×2, 13 cm⁻¹, 1.5 km/s, 2.4 ps, 1.8%; branch 5 at q = (0, 1/9, 1/3), ×4, 34 cm⁻¹, 2.5 km/s, 0.50 ps, 1.8%; branch 1 at q = (0, 0, 1/3), ×2, 11 cm⁻¹, 1.2 km/s, 3.1 ps, 1.7%; branch 2 at q = (0, 1/9, 0), ×2, 15 cm⁻¹, 1.9 km/s, 1.6 ps, 1.6%; branch 2 at q = (1/7, 0, −1/3), ×2, 21 cm⁻¹, 1.9 km/s, 1.2 ps, 1.4%. The modes nearest Γ also stand for the longer waves that the mesh misses, so their shares, and those of the lowest frequencies, depend on the mesh. The four-phonon rates are sampled at random, so the lifetime and share of a mode that is scattered mostly that way can be far off.", "It would be 13% higher without four-phonon scattering, the same with one isotope of each element, and the same by relaxation times, which treat every collision as resisting the flow. Tunnelling between modes gives 90% of it, or 0.61 W/(m K), which is left out of the shares of the heat above. In grains of 100 nm, whose walls scatter every phonon, it is 0.68 W/(m K), or 100% as much. That includes 0.61 W/(m K) of tunnelling, which was calculated again with the walls' scattering added to the modes' widths. Of the heat in those grains, tunnelling aside, half is carried below 67 cm⁻¹ and nine tenths below 671, and the lowest three branches carry 34%. With tunnelling, the conductivity within such a grain is 0.64 W/(m K) along a, 0.70 along b and 0.68 along c. Tunnelling isn't calculated again for the mean values without four-phonon scattering and with one isotope of each element, but is held at 0.61 W/(m K).", "By the fitted force constants, the lowest optical mode at Γ is 27 cm⁻¹, moving the atoms mostly along a, with 47% of its kinetic energy on Ag, 27% on F (12% on F2), 14% on V and 11% on O; and the lowest mode of the waves that double the cell, at q = (0, 0, 1/2), is 15 cm⁻¹, with 41% of its kinetic energy on Ag, 33% on F and 20% on V. Under 40 cm⁻¹ the fit can be off by tens of cm⁻¹, and can hide a weak instability. A mode can be low because its atoms are heavy, so these shares needn't show which atom is held most loosely.", "At 600 K its phonons are strongly damped. Heat then also shifts their frequencies, which is left out, and can change the value by a third or more. The widths and the four-phonon share may be too high, and the conductivity too low, since the crystal has stiff bonds, with phonons up to 1009 cm⁻¹, and where such bonds swing, as in a molecular ion, this method can overstate four-phonon scattering.", "A separate calculation of its harmonic spectrum, by frozen waves, found no imaginary mode at its own wavevectors.", "The remaining notes are on the crystal's structure and ground state.", "The crystal's relaxation moved far from the starting structure."]}, "run_times": {"this_property": ["Drawing of randomly displaced supercells: 2 s on 4 vCPUs (AMD EPYC).", "r²SCAN single point, 74 runs: from 17 s (84 atoms, 8 k-points) to 2.7 min (140 atoms, 20 k-points) on 16 vCPUs, summing to 53 min.", "r²SCAN DFPT permittivity and Born charges with their ground state (28 atoms, 50 k-points, further k-points of its own for the field's response): 45 s on 16 vCPUs (AMD EPYC).", "phono3py and FourPhonon, phonon Boltzmann transport with three-phonon scattering and randomly sampled four-phonon processes, after a fit of force constants to given forces (28 atoms, 189 three-phonon q-points): 6.3 min on 16 vCPUs (Intel Xeon).", "Together these used 16 vCPU-hours."]}}